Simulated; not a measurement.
{"step": "Mo((CH3)3CNH)((CH3)3CN)(NH3)* → Mo((CH3)3CNH)((CH3)3CN)(NH2)* + H*", "face": "β-Mo₂N(001)", "about": "Part of a network of reactions for the thermal atomic layer deposition of Mo2N on itself. The slab was cut from the crystal at rev-vdW-DF2's lattice (a = 4.244, c = 7.987 Å), and is 10.3 Å thick, with its lowest 67% of atoms held and Mo and N outermost. In rev-vdW-DF2 it had the lowest surface energy of 12 endings with the film's own formula, of 8 low-index faces that aren't polar, each in its smallest cell. In rev-vdW-DF2's tests of this slab with Cl, CO and an adatom, a finer k-mesh than the energies' moved an energy of adsorption by up to 0.03 eV (1.3%), a wider cell (where the site was the same) by 0.01 eV (0.4%), and more held layers by 0.01 eV (0.6%), where the percentages are of those energies' mean size. In rev-vdW-DF2 3.5% of the bulk crystal's phonon modes are imaginary, down to 125i cm⁻¹, so it may distort, though this slab didn't. By that functional's static energies this ending would take up more N wherever the film is stable, so a lone fragment here binds to a face that would probably be partly covered. Vibrations are taken on a rigid slab, so by the reduced mass the stretch of a bond to one of its N, other than H's, can be a quarter or more too low. The film is taken to be this form of the crystal, though it may grow in another, or be amorphous.", "method": "Plane-wave PAW DFT in our DFT code. rev-vdW-DF2 made the structures and vibrations, from starts that learned potentials proposed, and r²SCAN+rVV10, optB88-vdW and RPBE are single points on those structures. optB88-vdW is close kin to rev-vdW-DF2, so their agreement shows little, and RPBE has no dispersion, so it binds large fragments too weakly. A star marks what is adsorbed. Each fragment is alone in its cell on a clean face, where a film that grows is crowded and rough. Energies are electronic, with no zero-point energy unless they say so. The slab is Mo108N54, with its lowest 108 atoms held, in a cell of 1.62 nm² by 27.5 Å, with a dipole correction. Its k-mesh is 2×2 shifted for structures and 2×2 shifted for energies, which are extrapolated from a Gaussian smearing of 0.2 eV. Each energy had a search for lower electronic states. rev-vdW-DF2's also tested for a magnet, and the other methods have spin only where it found one. Wavenumbers are with the slab held still, so by the reduced mass the stretch of a bond to one of its atoms is too low, by up to about half where that atom is much the lighter. Reactants and products are each at their lowest found, and apart, from runs that aren't among those timed here. Atoms count as bonded within 1.22 times the sum of their covalent radii plus 0.1 Å, and hollows of different stacking aren't told apart.", "search": "The learned potential PET-MAD began 18 scans and 40 guesses with the bonds half made, and refined the lowest, which it also tried at 24 other places. Another learned potential climbed from 32 copies of the lowest tops. DFT tried 4 of the lowest paths, and a lower one may exist. Moves between sites and conformers are taken to be faster than the step. One calculator jumped between all these structures, which is the likely cause of any warning on its trajectory's energy.", "known_errors": ["Against 15 barriers of small molecules on Ru, Rh, Ir and NiAl, derived from measurements (three are those of functionals that match molecular beams, one of them RPBE), the mean absolute error was 0.41 eV (46% of the mean size) in rev-vdW-DF2, 0.50 (55%) in r²SCAN+rVV10, 0.35 (39%) in optB88-vdW and 0.16 (18%) in RPBE. On average rev-vdW-DF2 put the 7 from the gas 0.56 eV (77%) too low, the 5 splittings on the surface 0.29 eV (31%) too low and the 3 recombinations 0.28 eV (22%) too high. In rev-vdW-DF2, 29 differences between them of over 0.2 eV (0.87 on average) were 58% off, and 86% had the right sign. So rev-vdW-DF2 missed our pass mark (0.2 eV and 25%, with differences under 50% off and 85% right in sign). RPBE met it. Trends between faces are barely tested. No measured case had a halogen, a precursor or a large ligand, or was on Mo or a silicide.", "In all 26 whole reactions that were checked against tabulated enthalpies (of metal halides, carbonyls and RuO₄), all four methods put the way from the gaseous precursor to the film too far uphill, by a mean 1.6 to 1.9 eV a molecule (47% to 57% of the mean size). Their spread doesn't show this error, and how it's shared among the steps is unknown.", "A random 162 steps were searched again on PET-MAD alone, about three times as hard and from another seed. In rev-vdW-DF2 its top was over 0.1 eV lower (about 14% of a typical barrier) in 24, and that much higher in 11. Only 10 of the lower ones were converged saddles that lead to the products, and those were at most 0.5 eV lower.", "As a test of the program alone, VASP made r²SCAN+rVV10 single points on the same structures for 1099 steps of smaller fragments without spin. Its barriers differed from our DFT code's by a mean 0.004 eV (0.6% of their mean size), and by at most 0.03."], "outcome": "The top is a saddle that was converged on DFT's forces, with a negative curvature along its mode. DFT relaxations from its two sides gave the structures before and after it. Those could stop at 0.05 eV/Å, so either may be a shelf and no true minimum.", "top_above_the_reactants_eV": {"rev-vdW-DF2": 0.78, "r²SCAN+rVV10": 0.8, "optB88-vdW": 0.83, "RPBE": 0.84, "range": "0.06 eV, 7% of their mean size (0.05 eV without RPBE)"}, "reaction_energy_eV": {"rev-vdW-DF2": -0.71, "r²SCAN+rVV10": -0.77, "optB88-vdW": -0.59, "RPBE": -0.31, "range": "0.46 eV, 77% of their mean size (0.18 eV without RPBE)", "signs": "agree"}, "rates": {"about": "By transition-state theory, at kT/h over the highest in free energy of the top and the two sides, with no tunnelling, diffusion or count of equivalent paths. Where two fragments meet, a constant is per site, and is to be multiplied by both coverages. The adsorbate's atoms vibrate harmonically on a rigid slab, with imaginary modes and those under 50 cm⁻¹ raised to that, which understates the entropy of what is loosely bound.", "°C": [200, 300, 400], "forward": {"rev-vdW-DF2_zero_point_change_to_the_top_eV": -0.17, "rev-vdW-DF2_prefactor_over_the_top_at_300_°C_per_s": "1.2e+12", "log10_rate_constant_per_s": {"rev-vdW-DF2": [5.5, 6.7, 7.5], "r²SCAN+rVV10": [5.3, 6.5, 7.4], "optB88-vdW": [5.0, 6.2, 7.1], "RPBE": [4.9, 6.2, 7.1], "range": [0.6, 0.5, 0.4], "range_without_RPBE": [0.5, 0.5, 0.4]}}, "backward": {"rev-vdW-DF2_zero_point_change_to_the_top_eV": -0.01, "rev-vdW-DF2_prefactor_over_the_top_at_300_°C_per_s": "3.7e+13", "log10_rate_constant_per_s": {"rev-vdW-DF2": [-2.2, 0.6, 2.5], "r²SCAN+rVV10": [-3.1, -0.1, 1.9], "optB88-vdW": [-1.5, 1.2, 3.1], "RPBE": [1.4, 3.6, 5.1], "range": [4.5, 3.7, 3.2], "range_without_RPBE": [1.6, 1.3, 1.2]}}}, "in_rev-vdW-DF2": {"apart": {"Mo((CH3)3CNH)((CH3)3CN)(NH3)*": "Mo to 4 Mo; N to 1 Mo (×2)", "Mo((CH3)3CNH)((CH3)3CN)(NH2)*": "Mo to 4 Mo; N to 1 Mo (×3)", "H*": "H to 4 Mo"}, "along_the_path": {"before": {"eV_against_the_top_on_the_structures_mesh": -0.76, "parting_N31–H32_Å": 1.03, "bonded": "Mo to 4 Mo; N to 1 Mo (×2)"}, "top": {"eV_against_the_top_on_the_structures_mesh": 0.0, "parting_N31–H32_Å": 1.44, "bonded": "Mo to 4 Mo; N to 1 Mo (×2); H to 1 Mo"}, "after": {"eV_against_the_top_on_the_structures_mesh": -0.65, "parting_N31–H32_Å": 2.37, "bonded": "Mo to 4 Mo; H to 1 Mo (×2); N to 1 Mo (×2)"}}, "at_the_top": {"bonds_to_the_slab_Å": {"Mo1–Mo(s)": [2.53, 2.8, 2.82, 3.16], "N15–Mo(s)": [2.16], "N30–Mo(s)": [2.06], "H32–Mo(s)": [2.16]}, "own_bonds_Å": {"C2–C6": 1.54, "C6–C7": 1.54, "C6–C11": 1.53, "Mo1–N15": 2.19, "C6–N15": 1.5, "C17–C21": 1.54, "C21–C22": 1.54, "C21–C26": 1.54, "Mo1–N30": 1.91, "C21–N30": 1.47, "Mo1–N31": 2.14, "Mo1–H32": 1.86}, "bader_charge_e": -0.58, "bader_charges_e": {"Mo1": 1.11, "C2": 0.01, "C6": 0.35, "C7": -0.0, "C11": 0.0, "N15": -1.12, "C17": 0.02, "C21": 0.37, "C22": -0.0, "C26": 0.01, "N30": -1.12, "N31": -1.06}, "work_function_eV": {"clean": 4.16, "with_it": 3.36}, "d_band_centre_of_the_bonded_atoms_when_clean_eV": -0.31, "largest_move_of_a_slab_atom_Å": 0.15, "wavenumbers_cm-1": "1133i 57 62 69 74 77 96 120 135 148 177 190 195 217 222 229 247 251 262 283 292 292 336 353 365 373 386 392 397 450 471 499 509 531 556 575 616 701 753 775 781 871 880 890 895 918 925 928 977 987 988 1012 1013 1025 1143 1151 1164 1186 1191 1196 1288 1296 1319 1327 1341 1355 1364 1391 1404 1415 1423 1425 1432 1434 1442 1444 1446 1449 1459 1465 1522 2723 2740 2887 2927 2930 2934 2946 2964 2970 2989 2996 2998 2999 3004 3007 3014 3017 3019 3244 3374 3470", "structure_Å": "Mo1 0.00 0.00 1.71; C2 -0.44 -2.97 4.31; H3 0.37 -3.69 4.13; H4 -0.01 -2.03 4.68; H5 -1.09 -3.38 5.09; C6 -1.24 -2.71 3.02; C7 -1.85 -4.05 2.57; H8 -1.07 -4.72 2.16; H9 -2.67 -3.88 1.83; H10 -2.35 -4.57 3.40; C11 -2.37 -1.72 3.32; H12 -2.93 -1.46 2.41; H13 -3.08 -2.16 4.04; H14 -1.97 -0.80 3.76; N15 -0.31 -2.14 1.99; H16 0.60 -2.60 2.14; C17 0.50 3.64 3.24; H18 0.75 4.21 2.33; H19 1.37 3.02 3.51; H20 0.32 4.36 4.05; C21 -0.74 2.77 2.99; C22 -1.94 3.67 2.64; H23 -1.65 4.33 1.78; H24 -2.20 4.34 3.47; H25 -2.83 3.07 2.38; C26 -1.10 2.00 4.27; H27 -0.29 1.31 4.55; H28 -2.02 1.41 4.11; H29 -1.28 2.69 5.11; N30 -0.42 1.85 1.90; N31 1.43 -0.25 3.28; H32 1.85 -0.14 1.91; H33 2.04 0.49 3.62; H34 1.80 -1.15 3.58; Mo(s) -2.46 -0.01 -0.28; Mo(s) 1.61 0.00 -0.24; Mo(s) -0.44 2.04 -0.15; Mo(s) -0.49 -2.06 -0.16"}}, "notes": ["Whatever has over nine atoms other than H is in a wider cell than the rest. Each energy is taken against its own cell's clean slab."], "doubts": ["Some of these results are doubtful; see the notes after them."], "notes_on_the_results": {"doubts": ["Mo((CH3)3CNH)((CH3)3CN)(NH3)* had the program's warning on its electronic state: density in vacuum.", "Mo((CH3)3CNH)((CH3)3CN)(NH2)* had the program's warning on its electronic state: density in vacuum.", "The top had the program's warning on its electronic state: density in vacuum."]}, "run_times": ["a search for a fragment's poses with the learned potential PET-MAD (196 atoms): 1,962 s on 16 vCPUs (AMD EPYC).", "a search for a step's saddles with the learned potential PET-MAD (196 atoms): 4,365 s on 16 vCPUs (Intel Xeon).", "rev-vdW-DF2 search for a saddle and its ends in our DFT code, with the learned potential PET-MAD choosing the steps, 2 runs (196 atoms): 1,975 to 3,881 s each on 16 vCPUs (AMD EPYC).", "rev-vdW-DF2 relaxation of a slab in our DFT code (162 atoms): 446 s on 16 vCPUs (Intel Xeon).", "rev-vdW-DF2 single point on a slab in our DFT code, with a search for lower electronic states, 3 runs (162 to 196 atoms): 73 to 2,411 s each on 16 vCPUs (AMD EPYC, Intel Xeon).", "r²SCAN+rVV10 single point on a slab in our DFT code, with a search for lower electronic states, 2 runs (162 to 196 atoms): 229 to 372 s each on 16 vCPUs (AMD EPYC).", "optB88-vdW single point on a slab in our DFT code, with a search for lower electronic states, 2 runs (162 to 196 atoms): 88 to 111 s each on 16 vCPUs (AMD EPYC, Intel Xeon).", "RPBE single point on a slab in our DFT code, with a search for lower electronic states, 2 runs (162 to 196 atoms): 68 to 109 s each on 16 vCPUs (AMD EPYC).", "searches for saddles and their ends with a learned potential, and not DFT (196 atoms): 30 s on one shared H100.", "rev-vdW-DF2 force constants of an adsorbate by finite differences in our DFT code, 6 runs (196 atoms): 2,061 to 5,300 s each on 16 vCPUs (Intel Xeon)."]}